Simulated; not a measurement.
{"formula": "Sr3Cr2O6", "space_group": "I4/mmm", "property": "Bader charges", "method": {"name": "r²SCAN+U (U = 1 eV on Cr), with Bader's analysis of the density", "program": "our DFT code", "known_error": "In our tests on over 100 crystals, our DFT code's and VASP's mean charges of an element differed by 0.01 e in the median, and by about 0.3 e at most, in perchlorates, where our DFT code's match a calculation with all the electrons."}, "notes": ["A Bader charge is not an oxidation state: in a salt it's usually smaller, and in an alloy it also counts how the atoms share the space.", "Our own script averages the atoms' charges, and gives any maximum of the density on a bond between two like atoms of a non-metal or metalloid to those atoms.", "Electrons between the atoms, as in an electride, count as an atom's unless the density has a maximum there.", "The remaining notes are on the crystal's structure and ground state.", "r²SCAN+U can choose the wrong magnetic order, or give one to a crystal that really has none."], "caution": "The crystal's structure or ground state is in some doubt; see the notes after the results.", "structure": {"cell": {"a": 3.894, "c": 19.852}, "sites": [["Sr", "2a", 0, 0, 0], ["Sr", "4e", 0, 0, 0.1806], ["Cr", "4e", 0, 0, 0.3985], ["O", "4e", 0, 0, 0.3044], ["O", "8g", 0, 0.5, 0.0855]], "relaxed_in": "r²SCAN+U (U = 1 eV on Cr)", "starting_structure": "a calculated one from the Open Quantum Materials Database"}, "values": {"mean_charges_e": {"Sr": 1.58, "Cr": 1.75, "O": -1.38}, "mean_basin_volumes_Å3": {"Sr": 16.1, "Cr": 8.9, "O": 14.0}}, "ground_state": {"method": "r²SCAN+U", "program": "our DFT code", "energy_above_hull_meV_per_atom": 40, "magnetic_order": "antiferromagnetic", "kind_of_order_is_decided_in_this_method": false}, "notes_on_the_results": {"notes": ["The remaining notes are on the crystal's structure and ground state.", "Another structure of this formula, one from our own calculations in space group R-3c, lies 37 meV per atom below the crystal.", "The magnetic order is undecided, since the lowest states are too close to rank with confidence.", "The crystal comes out as a metal with its U, which suits insulators: a U favours moments, and an order of charges or orbitals that would open a gap can be missed."]}, "run_times": {"this_property": ["Our DFT code, r²SCAN+U single point with Bader charges (22 atoms, 400 k-points, spin-polarised): 36 s on 16 vCPUs (AMD EPYC)."]}}